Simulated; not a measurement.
{"fragment": "cyclo[CH2CH2CH2CH2CH2CH2]", "formula": "C6H12", "face": "Mo₅Si₃(110)", "about": "Part of a network of reactions for the thermal atomic layer deposition of Mo5Si3 on itself. The slab was cut from the crystal at rev-vdW-DF2's lattice (a = 9.661, c = 4.905 Å), and is 6.8 Å thick, with its lowest 39% of atoms held and Si outermost. In rev-vdW-DF2 it had the lowest surface energy of 18 endings of 3 low-index faces that aren't polar, each in its smallest cell, at chemical potentials midway between those of the film's equilibria with its two neighbouring solids. In rev-vdW-DF2's tests of this slab with Cl, CO and an adatom, a finer k-mesh than the energies' moved an energy of adsorption by up to 0.01 eV (0.7%), a wider cell (where the site was the same) by 0.010 eV (0.5%), and more held layers by 0.11 eV (5.8%), where the percentages are of those energies' mean size.", "method": "Plane-wave PAW DFT. rev-vdW-DF2 made the structures and vibrations, from starts that learned potentials proposed, and r²SCAN+rVV10, optB88-vdW and RPBE are single points on those structures. optB88-vdW is close kin to rev-vdW-DF2, so their agreement shows little, and RPBE has no dispersion, so it binds large fragments too weakly. A star marks what is adsorbed. Each fragment is alone in its cell on a clean face, where a film that grows is crowded and rough. Energies are electronic, with no zero-point energy unless they say so. The slab is Mo30Si24, with its lowest 21 atoms held, in a cell of 1.01 nm² by 25 Å, with a dipole correction. Its k-mesh is 2×2 shifted for structures and 3×3 for energies, which are extrapolated from a Gaussian smearing of 0.2 eV. Each energy had a search for lower electronic states. rev-vdW-DF2's also tested for a magnet, and the other methods have spin only where it found one. Free molecules and solids were relaxed in rev-vdW-DF2 too, in cells and meshes of their own, and each method has one cutoff for them and the slab. Atoms count as bonded within 1.22 times the sum of their covalent radii plus 0.1 Å, and hollows of different stacking aren't told apart. Wavenumbers are with the slab held still, so by the reduced mass the stretch of a bond to one of its atoms is too low, by up to about half where that atom is much the lighter.", "search": "The learned potential PET-MAD relaxed 112 starts, which were made by docking it at random sites. It then tried 96 changes to the lowest. Another learned potential relaxed 144 more starts. DFT relaxed 5 of the proposed structures.", "known_errors": ["Against 9 binding energies of H, O and small molecules on Ru, Rh and Ir, derived from measurements, the mean absolute error was 0.33 eV (29% of the mean size) in rev-vdW-DF2, 0.49 (43%) in r²SCAN+rVV10, 0.33 (29%) in optB88-vdW and 0.29 (25%) in RPBE. In rev-vdW-DF2, all of them were too strong. RPBE's error is mostly that of NH₃ and two alkanes, which it binds too weakly or not at all. In rev-vdW-DF2, 7 differences between them of over 0.2 eV (0.61 on average) were 25% off, and 100% had the right sign. So rev-vdW-DF2 missed our pass mark (0.2 eV and 25%, with differences under 50% off and 85% right in sign). Trends between faces are barely tested. No measured case had a halogen, a precursor or a large ligand, or was on Mo or a compound.", "A random 75 early fragments were searched again, about three times as hard and from another seed. In rev-vdW-DF2 that found a state over 0.1 eV lower (3% of a mean formation energy) in 6 of them, by at most 0.8 eV. The larger ones among them had had about 50 to 65 starts on PET-MAD, where later ones have 112."], "adsorption_energy_eV": {"reaction": "cyclo[CH2CH2CH2CH2CH2CH2](g) → cyclo[CH2CH2CH2CH2CH2CH2]*", "rev-vdW-DF2": -0.49, "r²SCAN+rVV10": -0.52, "optB88-vdW": -0.61, "RPBE": 0.27, "range": "0.88 eV, 186% of their mean size (0.12 eV without RPBE)", "signs": "differ, but only by RPBE's"}, "formation_energy_eV": {"reaction": "6 CH4(g) → cyclo[CH2CH2CH2CH2CH2CH2]* + 6 H2(g)", "rev-vdW-DF2": 3.32, "r²SCAN+rVV10": 3.83, "optB88-vdW": 3.22, "RPBE": 4.98, "range": "1.76 eV, 46% of their mean size (0.61 eV without RPBE)", "signs": "agree"}, "desorption": {"about": "Whole, by detailed balance with an ideal gas, assuming that every collision sticks with no barrier, on 15 sites a nm². It may react sooner. The adsorbate's atoms vibrate harmonically on a rigid slab, with imaginary modes and those under 50 cm⁻¹ raised to that, which understates the entropy of what is loosely bound.", "°C": [200, 300, 400], "rev-vdW-DF2_zero_point_change_on_adsorbing_eV": -0.0, "free_energy_of_adsorption_at_10_Pa_eV": {"rev-vdW-DF2": [0.61, 0.83, 1.04], "r²SCAN+rVV10": [0.58, 0.8, 1.02], "optB88-vdW": [0.49, 0.71, 0.93]}, "log10_rate_constant_per_s": {"rev-vdW-DF2": [10.4, 11.2, 11.7], "r²SCAN+rVV10": [10.2, 11.0, 11.5], "optB88-vdW": [9.2, 10.2, 10.8], "range": [1.2, 1.0, 0.9]}, "unbound_at_this_structure_or_too_weakly_bound_for_a_rate_in": ["RPBE"]}, "in_rev-vdW-DF2": {"bonded": "no bond to the slab", "bonds_to_the_slab_Å": "none, and the nearest contact is 2.90 Å", "own_bonds_Å": {"C1–C4": 1.53, "C4–C7": 1.53, "C7–C10": 1.53, "C10–C13": 1.53, "C1–C16": 1.53, "C13–C16": 1.53}, "bader_charge_e": -0.07, "bader_charges_e": {"C1": 0.05, "C4": 0.04, "C7": 0.04, "C10": 0.04, "C13": 0.04, "C16": 0.04}, "work_function_eV": {"clean": 4.92, "with_it": 4.75}, "largest_move_of_a_slab_atom_Å": 0.01, "wavenumbers_cm-1": "23 40 44 52 61 72 234 235 374 422 424 507 768 770 792 852 854 884 887 1012 1016 1017 1037 1079 1088 1139 1237 1239 1248 1249 1303 1312 1318 1319 1337 1338 1411 1421 1426 1428 1430 1445 2808 2882 2883 2905 2905 2910 2938 2943 2946 2950 2953 2955", "poses_and_their_eV_above_it_on_the_structures_mesh": [["no bond to the slab", 0.0], ["no bond to the slab", 0.04]], "structure_Å": "C1 0.00 0.00 3.62; H2 0.62 -0.87 3.33; H3 -0.05 0.00 4.72; C4 0.66 1.30 3.14; H5 0.80 1.24 2.04; H6 1.67 1.40 3.57; C7 -0.20 2.52 3.47; H8 -0.26 2.64 4.56; H9 0.27 3.44 3.08; C10 -1.61 2.37 2.90; H11 -1.55 2.36 1.79; H12 -2.24 3.25 3.16; C13 -2.28 1.08 3.36; H14 -2.46 1.12 4.45; H15 -3.27 0.97 2.88; C16 -1.41 -0.14 3.04; H17 -1.89 -1.07 3.41; H18 -1.33 -0.25 1.94"}, "run_times": ["a search for a fragment's poses with the learned potential PET-MAD (72 atoms): 452 s on 16 vCPUs (Intel Xeon).", "relaxations with a learned potential, and not DFT (72 atoms): 26 s on one shared H100.", "rev-vdW-DF2 relaxation of a slab, 6 runs (54 to 72 atoms): 20 to 491 s each on 16 vCPUs (AMD EPYC, Intel Xeon).", "rev-vdW-DF2 single point on a slab, with a search for lower electronic states, 3 runs (54 to 72 atoms): 17 to 589 s each on 16 vCPUs (AMD EPYC, Intel Xeon).", "r²SCAN+rVV10 single point on a slab, with a search for lower electronic states, 2 runs (54 to 72 atoms): 51 to 102 s each on 16 vCPUs (AMD EPYC).", "optB88-vdW single point on a slab, with a search for lower electronic states, 2 runs (54 to 72 atoms): 41 to 48 s each on 16 vCPUs (AMD EPYC, Intel Xeon).", "RPBE single point on a slab, with a search for lower electronic states, 2 runs (54 to 72 atoms): 41 to 116 s each on 16 vCPUs (Intel Xeon).", "rev-vdW-DF2 force constants of an adsorbate by finite differences in the DFT code, 3 runs (72 atoms): 521 to 1,214 s each on 16 vCPUs (AMD EPYC, Intel Xeon)."]}